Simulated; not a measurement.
{"formula": "BaCe(CO3)2F", "space_group": "R-3m", "property": "refractive index and optical absorption", "method": {"name": "r²SCAN+U by independent particles, moved to HSE06's gap, without excitons, local fields, phonons or spin–orbit coupling", "program": "dft", "known_error": "We have no test on magnets, and in our tests on 54 other crystals with direct gaps over 1.2 eV, it missed the refractive index measured below the gap by 3% on average."}, "notes": ["Spin–orbit coupling, which is left out, splits a partly filled f shell, and may change the gap and this spectrum markedly.", "The onsets share the error of HSE06's gap. We have no test on such magnets, and in our tests on 44 magnetic insulators of 3d metals HSE06 missed the measured gap by 0.7 eV on average.", "Coordinates of k are in the reciprocal axes of the conventional cell.", "The remaining notes are on the crystal's structure and ground state.", "In our tests on UO₂, CeO₂ and CeF₃, the gap in r²SCAN+U was about 1 to 3 eV too narrow (against the measured gaps in Chen and Kaltsoyannis, J. Phys. Chem. C 126, 11426, 2022; Lukens et al., Chemical Science, 2023; and Itoh et al., Journal of Luminescence, 2009).", "r²SCAN+U can choose the wrong magnetic order, or give one to a crystal that really has none."], "caution": "The crystal's structure or ground state is in some doubt; see the notes after the results.", "structure": {"cell": {"a": 5.078, "c": 38.152}, "sites": [["Ba", "3a", 0, 0, 0], ["Ba", "3b", 0, 0, 0.5], ["Ce", "6c", 0, 0, 0.2449], ["C", "6c", 0, 0, 0.1075], ["C", "6c", 0, 0, 0.3734], ["O", "18h", 0.1459, 0.8541, 0.3727], ["O", "18h", 0.1457, 0.8543, 0.1066], ["F", "6c", 0, 0, 0.1837]], "relaxed_in": "r²SCAN+U (U = 1 eV on Ce)", "starting_structure": "a measured one from the Crystallography Open Database"}, "values": {"refractive_index_at_long_wavelengths": 1.67, "electronic_permittivity": 2.8, "refractive_index_at_589_nm": 1.68, "refractive_index_at_589_nm_by_polarisation": {"across c": 1.73, "along c": 1.6}, "birefringence_at_long_wavelengths": 0.121, "birefringence_at_589_nm": 0.126, "abbe_number": 79, "onset_of_direct_absorption_at_1_per_μm_eV": 6.35, "onset_above_band_gap_eV": 1.79, "onset_of_direct_absorption_at_10_per_μm_eV": 7.88, "direct_absorption_at_589_nm_per_μm": 0, "efficiency_of_an_ideal_solar_cell_0.5_μm_thick_by_direct_absorption_percent": 0.0}, "measured": ["Measured: refractive index 1.588 (huanghoite, at 589 nm, along c, natural mineral, mixed rare earths).", "Measured: refractive index 1.765 (huanghoite, at 589 nm, in the basal plane, natural mineral, Ce about half of the rare earths).", "Measured: refractive index 1.603 (huanghoite, at 589 nm, along c, natural mineral, Ce about half of the rare earths).", "Measured: refractive index 1.766 (huanghoite, at 589 nm, in the basal plane, natural mineral, Ce about half of the rare earths).", "Measured: refractive index 1.76 (huanghoite, at 589 nm, in the basal plane, natural mineral, mixed rare earths).", "Measured: refractive index 1.61 (huanghoite, at 589 nm, along c, natural mineral, Ce about half of the rare earths).", "Measured: refractive index 1.77 (huanghoite, at 589 nm, in the basal plane, natural mineral, Ce about half of the rare earths).", "Measured: refractive index 1.602 (huanghoite, at 589 nm, along c, natural mineral, mixed rare earths)."], "ground_state": {"method": "r²SCAN+U", "program": "dft", "energy_above_hull_meV_per_atom": 2, "magnetic_order": "ferromagnetic", "kind_of_order_is_decided_in_this_method": false}, "notes_on_the_results": {"notes": ["Every transition is moved up by 2.70 eV, which makes the least direct gap 4.65 eV, as in HSE06. The band gap in HSE06 is 4.57 eV, and without phonons nothing is absorbed between the two.", "The transition across r²SCAN+U's least direct gap, at the zone-boundary point k = (0, 0, 1.5), is forbidden or nearly so: its Kane energy 2|p|²/m is under 0.01 eV. No transition at that point up to 3.0 eV higher has a mean Kane energy of 1 eV.", "Direct absorption that is under 1 per μm, but can still matter in a thick piece, begins at the least direct gap of 4.65 eV.", "Some polarisation reaches 1 per μm at 6.33 eV, and at 6.71 eV all of them do, a spread of 0.39 eV. By axis, it is first reached at 6.33 eV across c and 6.71 eV along c. In between, the strongest absorption falls back to 0.79 per μm, at 6.46 eV.", "Up to 12 eV, the mean ε₂, smoothed, has peaks of 0.48 at 8.1 eV, 0.96 at 9.0 eV and 5.3 at 10.5 eV.", "The shift exceeds the gap that it corrects, so the strength of the absorption near the edge is uncertain. Where that absorption is strong, the index is uncertain too, even at long wavelengths. In a magnet one shift for all transitions is crude, and those within an ion's own shell, which colour many such crystals, are missing. Local fields, which are strong in a molecule or a molecular ion, would lower the index most along its bonds, and can halve the birefringence, though they hardly changed a carbonate's. r²SCAN+U misplaces the f levels of Ce, so the transitions from or to them are unreliable.", "The remaining notes are on the crystal's structure and ground state.", "The magnetic order is undecided, since the lowest states are too close to rank with confidence."]}, "run_times": {"this_property": ["HSE06 single point with band energies (22 atoms, 32 k-points, bands at 1 k-point, spin-polarised): 2.9 min on 16 vCPUs (AMD EPYC).", "r²SCAN+U single point with independent-particle optics, 2 runs (22 atoms, 169 k-points, spin-polarised): 31 s (1 k-point for the optics, 65 empty bands) and 14 min (97 empty bands) on 16 vCPUs (AMD EPYC).", "Together these used 4.5 vCPU-hours."]}}